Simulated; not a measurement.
{"formula": "Ca2LaTaO6", "space_group": "C2/m", "property": "lattice thermal conductivity", "of": {"temperature_K": 300}, "method": {"name": "harmonic phonons by finite displacements in r²SCAN", "program": "Our DFT code for the forces and phonopy 4.13 for the interpolation, with our own scripts for the force constants and sums", "known_error": "In our tests of r²SCAN, 11 of 136 crystals with a measured structure had an imaginary mode, and in 7 crystals whose lowest mode was at 20i to 73i cm⁻¹, VASP's lay within 9 cm⁻¹ of it."}, "notes": ["Wavevectors q are in the reciprocal axes of the conventional cell.", "The values leave out spin–orbit coupling.", "The remaining notes are on the crystal's structure and ground state.", "In a wide-gap oxide of Ti, V, Nb, Ta, Mo or W, the gap in r²SCAN is typically 0 to 15% below the measured edge of absorption, by our tests."], "caution": "Some of these results are doubtful; see the notes after them.", "values": {"conductivity_W_per_m_K": null}, "structure": {"cell": {"a": 9.95, "b": 5.895, "c": 5.799, "beta": 122.85}, "sites": [["Ca", "4i", 0.2468, 0, 0.7098], ["La", "2a", 0, 0, 0], ["Ta", "2d", 0, 0.5, 0.5], ["O", "4i", 0.284, 0, 0.1438], ["O", "8j", 0.0795, 0.2648, 0.356]], "relaxed_in": "r²SCAN", "starting_structure": "a calculated one from the Open Quantum Materials Database"}, "ground_state": {"method": "r²SCAN", "program": "our DFT code", "energy_above_hull_meV_per_atom": 107, "magnetic_order": "none"}, "notes_on_the_results": {"notes": ["No conductivity was calculated, since the Boltzmann equation needs every phonon to be real.", "There are imaginary modes at 5 of the 6 wavevectors that were calculated. The lowest calculated mode is 120i cm⁻¹ at the zone-boundary point q = (1, 0, 0). It has 65% of its kinetic energy on O and 35% on Ca. O moves furthest. So the crystal would distort at 0 K, unless zero-point motion prevents it. Heat can make such a structure stable, which harmonic phonons can't show.", "The remaining notes are on the crystal's structure and ground state.", "The crystal lies 107 meV per atom above another structure of this formula, one from the Materials Project in space group Pc."]}, "run_times": {"this_property": ["Our DFT code, r²SCAN single point, 85 runs: from 16 s (10 atoms, 4×4×4 k-mesh) to 43 s (20 atoms, 32 k-points) on 4 vCPUs (Intel Xeon), summing to 47 min.", "Our DFT code, r²SCAN DFPT permittivity and Born charges with their ground state (10 atoms, 4×4×4 k-mesh, further k-points of its own for the field's response): 15 s on 16 vCPUs (Intel Xeon).", "phonopy, phonon spectrum and thermal properties from given force constants (10 atoms): 4 s on 4 vCPUs (AMD EPYC).", "phonopy, phonon density of states from given force constants (10 atoms): 3 s on 4 vCPUs (AMD EPYC).", "Together these used 3.2 vCPU-hours."]}}